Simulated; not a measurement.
{"formula": "V6O5F19", "space_group": "P1", "property": "band gap", "method": {"name": "HSE06, without phonons or spin–orbit coupling", "program": "dft", "known_error": "In our tests on seven magnetic oxides of Ti or V, HSE06's gap was 0.9 to 2.2 eV wider than the measured one."}, "notes": ["Whether the gap is direct is judged in the zone of the magnetic cell, which is twice as large as the crystal's primitive cell and folds its bands.", "Excitations within a partly filled d shell can absorb light far below this gap.", "The remaining notes are on the crystal's structure and ground state.", "r²SCAN+U+rVV10 can choose the wrong magnetic order, or give one to a crystal that really has none.", "A U can give moments to a compound with one d electron that really has none, as it does the metal SrVO₃, and VO₂, whose ions really pair."], "caution": "The crystal's structure or ground state is in some doubt; see the notes after the results.", "structure": {"cell": {"a": 5.042, "b": 5.377, "c": 13.729, "alpha": 81.16, "beta": 89.94, "gamma": 89.49}, "sites": [["V", "1a", 0, 0, 0], ["V", "1a", -0.0065, 0.5608, 0.6661], ["V", "1a", 0.0994, 0.273, 0.3426], ["V", "1a", 0.4783, 0.0303, 0.6728], ["V", "1a", 0.535, 0.5018, 0.9998], ["V", "1a", 0.5976, 0.742, 0.3266], ["O", "1a", 0.3403, 0.4478, 0.3666], ["O", "1a", 0.3092, 0.7786, 0.7], ["O", "1a", 0.7083, 0.7518, 0.9709], ["O", "1a", 0.84, 0.5648, 0.3021], ["O", "1a", 0.8241, 0.2517, 0.9713], ["F", "1a", 0.1255, 0.284, 0.2163], ["F", "1a", 0.1204, 0.9428, 0.8867], ["F", "1a", 0.1285, 0.6185, 0.5493], ["F", "1a", 0.2011, 0.2583, 0.7005], ["F", "1a", 0.2267, 0.6226, 0.0362], ["F", "1a", 0.2328, -0.0375, 0.3689], ["F", "1a", 0.3049, 0.1191, 0.0366], ["F", "1a", 0.403, 0.78, 0.2207], ["F", "1a", 0.403, 0.1248, 0.5495], ["F", "1a", 0.4119, 0.4433, 0.8873], ["F", "1a", 0.6253, 0.725, 0.4532], ["F", "1a", 0.6241, 0.065, 0.7844], ["F", "1a", 0.6276, 0.3902, 0.1201], ["F", "1a", 0.7055, 0.3878, 0.6357], ["F", "1a", 0.7304, 0.0492, 0.3009], ["F", "1a", 0.7934, 0.8806, 0.635], ["F", "1a", 0.9015, 0.8895, 0.1197], ["F", "1a", 0.9051, 0.2338, 0.4487], ["F", "1a", 0.9103, 0.5622, 0.7883]], "relaxed_in": "r²SCAN+U+rVV10 (U = 1 eV on V)", "starting_structure": "a calculated one from the Materials Project"}, "values": {"band_gap_eV": 3.5, "gap_type": "direct", "least_direct_gap_eV": 3.5, "sizes_of_the_largest_moments_within_atomic_spheres_μB": {"V": 0.74}}, "ground_state": {"method": "r²SCAN+U+rVV10", "program": "dft", "energy_above_hull_meV_per_atom": 21, "band_gap_eV": 1.89, "magnetic_order": "antiferromagnetic"}, "notes_on_the_results": {"notes": ["The remaining notes are on the crystal's structure and ground state.", "The crystal's relaxation moved far from the starting structure.", "Another structure of this formula, one from the Materials Project in space group P1 too but with its atoms arranged differently, lies 5 meV per atom below the crystal."]}, "run_times": {"this_property": ["HSE06 single point with band energies (60 atoms, 12 k-points, bands at 5 k-points, spin-polarised): 3.9 min on 32 vCPUs (AMD EPYC)."]}}